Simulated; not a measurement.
{"formula": "Ni3V2O8", "space_group": "Cmce", "property": "relaxed structure and ground state", "method": {"name": "MS2", "program": "VASP 6.6.1", "in_general": "The crystal is relaxed with density functional theory in VASP, a plane-wave PAW code, using MS2, a meta-GGA functional, with spin. DFT starts from a learned potential's guess (PET-MAD or PET-OMat) where that lies near the starting structure, and from the starting structure too where the guess goes far. A few collinear magnetic orders are tried wherever a moment survives, and the relaxation keeps the starting symmetry unless such an order lowers it. All this is at 0 K, for perfectly ordered crystals, without zero-point energy, spin–orbit coupling, a Hubbard U or long-range dispersion forces. VASP gives the energies, forces and stresses, and our own optimiser moves the atoms and the cell, with the stress corrected for the finite cutoff. In our tests, runs on one structure settled in states up to 0.17 eV per atom apart, and volumes were up to 8% too small."}, "values": {"volume_Å3_per_atom": 10.52, "density_g_per_cm3": 4.93, "formation_energy_eV_per_atom": -1.859, "band_gap_eV": 2.04, "least_direct_gap_eV": 2.11, "magnetic_order": "antiferromagnetic", "net_spin_moment_μB_per_formula_unit": 0.0, "largest_atomic_spin_moment_μB": 1.58}, "structure": {"cell": {"a": 5.874, "b": 11.366, "c": 8.191}, "sites": [["Ni", "4a", 0, 0, 0], ["Ni", "8e", 0.25, 0.1297, 0.25], ["V", "8f", 0, 0.1245, 0.6181], ["O", "8f", 0, -0.0004, 0.2456], ["O", "8f", 0, 0.2477, 0.2306], ["O", "16g", 0.2366, 0.1185, 0.4974]], "relaxed_in": "MS2", "starting_structure": "a measured one from the Crystallography Open Database", "before_relaxation": {"space_group": "Cmce", "cell": {"a": 5.933, "b": 11.385, "c": 8.239}, "sites": [["Ni", "4a", 0, 0, 0], ["Ni", "8e", 0.25, 0.131, 0.25], ["V", "8f", 0, 0.124, 0.62], ["O", "8f", 0, 0.001, 0.241], ["O", "8f", 0, 0.249, 0.233], ["O", "16g", 0.237, 0.121, 0.495]]}}, "measured": ["Measured at an unlisted temperature: a = 5.933 Å, b = 11.385 Å and c = 8.239 Å (Isasi, Journal of Alloys and Compounds 322, 89, 2001; COD 1526438). The relaxed volume is 1.7% smaller. In the measured cell, the relaxed fractional coordinates put every atom within 0.05 Å of its measured place."], "notes_on_the_results": {"notes": ["Relaxed Ni₃V₂O₈: space group Cmce, 26 atoms in the primitive cell, 10.52 Å³ per atom, 4.93 g/cm³", "Neighbours: Ni1 has 6 O (2 at 2.01 and 4 at 2.05 Å) [NiO₆ octahedron, angles 82 to 98°]. Ni2 has 6 O (2 at 2.00, 2 at 2.03 and 2 at 2.08 Å) [NiO₆ octahedron, angles 87 to 96°]. V has 4 O (2 at 1.71, 1 at 1.72 and 1 at 1.80 Å) [VO₄ tetrahedron]. O1 has 1 V at 1.80 Å and 3 Ni (1 at 2.01 and 2 at 2.08 Å). O2 has 1 V at 1.72 Å and 2 Ni at 2.00 Å. O3 has 1 V at 1.71 Å and 2 Ni at 2.03 and 2.05 Å. The shortest Ni–Ni distance is 2.92 Å, Ni–V 3.34 Å and V–V 3.43 Å.", "Formation energy: −1.859 eV per atom, from ferromagnetic fcc Ni (space group Fm-3m), bcc V (space group Im-3m) and O₂ molecules.", "Magnetism: undecided, since the lowest states are too close to rank with confidence. One has a net moment of 2.0 μB per formula unit, and the results here are for another, which is antiferromagnetic, with no net moment. Spins are opposed in half of the Ni1–Ni2 pairs at 2.92 Å and in all of the Ni2–Ni2 pairs at 2.94 Å. The moments within atomic spheres, whose radii are about 0.4 of each atom's shortest bond and so grow with it, are Ni1 ±1.58; Ni2 ±1.58; V ±0.03; O3 ±0.04 and 0.00 μB.", "This is the lowest state found from 18 collinear starts. On the structure relaxed from parallel spins, rougher runs with fewer k-points give the states these energies in meV per Ni, by the share of pairs that are opposed: this order (half of Ni1–Ni2 at 2.92 Å, all of Ni2–Ni2 at 2.94 Å, none at 4.92 Å, all of Ni1–Ni1 at 5.04 Å and all of Ni2–Ni2 at 5.06 Å), −4.0; half of Ni1–Ni2 at 2.92 Å, all of Ni2–Ni2 at 2.94 Å, none at 4.92 Å, all of Ni1–Ni1 at 5.04 Å and none of Ni2–Ni2 at 5.06 Å, −3.7; half of Ni1–Ni2 at 2.92 Å, all of Ni2–Ni2 at 2.94 Å, none at 4.92 Å, none of Ni1–Ni1 at 5.04 Å and all of Ni2–Ni2 at 5.06 Å, −3.5; all of Ni1–Ni2 at 2.92 Å, none of Ni2–Ni2 at 2.94 Å, all at 4.92 Å, none of Ni1–Ni1 at 5.04 Å and none of Ni2–Ni2 at 5.06 Å, −2.2; parallel, 0. With each relaxed and with the full k-points, this state lies 4.1 meV per Ni below parallel spins. The gap depends on the order: in MS2 and on the same k-points, the other state, with a net moment of 2.0 μB per formula unit, has a gap that is 0.07 eV narrower. The list leaves out further states, from −3.4 up.", "Band gap (MS2): 2.04 eV, indirect, from the zone-boundary point k = (0, 1, 0) to the zone-boundary point k = (0, 0, 0.5). The least direct gap is 2.11 eV, at the zone-boundary point k = (0, 0, 0.5). Here k is in the reciprocal axes of the conventional cell."]}, "run_times": {"this_calculation": ["The learned potential PET-OMat, first guess at the structure, which DFT may not use (26 atoms): 10 s on 4 vCPUs (AMD EPYC).", "VASP, MS2 single point, 7 runs (26 atoms, light settings): from 19 min (3×3×3 k-mesh, spin-polarised) to 44 min (3×3×3 k-mesh) on 4 vCPUs, summing to 3.5 h.", "VASP, MS2 single point, 17 runs (spin-polarised): from 6.9 min (26 atoms, 3×3×3 k-mesh, light settings) to 50 min (26 atoms, 90 k-points) on 16 vCPUs, summing to 6.7 h.", "The learned potential PET-OMat, finite-difference Hessian to precondition DFT's relaxation, 4 runs (26 atoms): 9 to 21 s each on 4 vCPUs, summing to 54 s.", "VASP, MS2 relaxation (26 atoms, 3×3×3 k-mesh, spin-polarised, 4 steps): 30 min on 16 vCPUs (Intel Xeon).", "VASP, MS2 relaxation, 3 runs (26 atoms, 90 k-points, spin-polarised, 3 steps): 46 to 58 min each on 32 vCPUs, summing to 2.5 h.", "VASP, MS2 single point with band energies (26 atoms, 90 k-points, bands at 266 k-points, spin-polarised): 83 min on 32 vCPUs (Intel Xeon).", "Together these used 254 vCPU-hours."]}}